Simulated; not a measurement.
{"formula": "GeSe2", "space_group": "I-42d", "property": "a dopant's or impurity's charge states, levels and formation energy", "of": {"defect": "interstitial Cu"}, "series": ["Guests between the atoms in GeSe2 (I-42d)", "Cu between the atoms in different crystals"], "results": {"r²SCAN+rVV10": {"method": {"name": "r²SCAN+rVV10 supercell at one k-point, searched from several starting structures in PBEsol, corrected for its size, and set against HSE06's band edges", "program": "VASP 6.6.1 for the supercells and the alignment of the band edges, and our DFT code for the host's permittivities, gap in HSE06 and competing phases, with our own scripts for the search, the relaxations and the size correction", "known_error": "As it's run here, against 10 measured levels of interstitials (all in Si or Ge), this method was 0.08 eV off on average, or 7% of the gap (18% at worst), where guessing mid-gap is 27% off. Any that it didn't find in the gap (2) count as at its edge. That passed our mark. The tests of the method as it's run here weren't blind: the calculation, and our rules for which values count, were refined after results on those cases had been seen, though nothing was fitted to them. Formation energies were checked only for 8 interstitial 3d metals in Si, and were 0.43 eV (16%) from measured ones on average, and mostly too low.", "formation_energies": "They are VASP's, and aren't shifted to our DFT code's, since no repeat in that code gave one. Only one of the host's elements is set by our DFT code's formation energy of the host. VASP's PAW files here are lighter, and on 247 binary compounds such files' formation energies differed from our DFT code's by 2% on average, but by up to 0.6 eV an ion in oxides."}, "values": {"stable_charges": null, "transition_levels": null, "formation_energy_with_fermi_level_at_valence_band_top_eV": null, "formation_energy_with_fermi_level_in_mid_gap_eV": null}}, "HSE06": {"method": {"name": "HSE06 supercell at one k-point, with the atoms relaxed from where r²SCAN+rVV10 left them after a search in PBEsol, and also from where the other hybrid did, and corrected for its size", "program": "Our DFT code, after the semilocal runs in VASP 6.6.1, with our own scripts for the search, the relaxations and the size correction", "known_error": "As it's run here, against 9 measured levels of interstitials (all in Si or Ge), this method was 0.13 eV off on average, or 12% of the gap (28% at worst), where guessing mid-gap is 26% off. Any that it didn't find in the gap (2) count as at its edge. That missed our pass mark, since it lacked over a fifth of the levels. It gave no value for 1 more. The tests of the method as it's run here weren't blind: the calculation, and our rules for which values count, were refined after results on those cases had been seen, though nothing was fitted to them."}, "values": {"stable_charges": null, "transition_levels": null}}, "DD-RSH-CAM": {"method": {"name": "DD-RSH-CAM supercell at one k-point, with the atoms relaxed from where r²SCAN+rVV10 left them after a search in PBEsol, and corrected for its size", "program": "Our DFT code, after the semilocal runs in VASP 6.6.1, with our own scripts for the search, the relaxations and the size correction", "known_error": "As it's run here, against 9 measured levels of interstitials (all in Si or Ge), this method was 0.23 eV off on average, or 20% of the gap (54% at worst), and mostly too high, where guessing mid-gap is 26% off. Any that it didn't find in the gap (2) count as at its edge. That missed our pass mark, since it lacked over a fifth of the levels. It gave no value for 1 more. The tests of the method as it's run here weren't blind: the calculation, and our rules for which values count, were refined after results on those cases had been seen, though nothing was fitted to them."}, "values": {"stable_charges": null, "transition_levels": null}}}, "agreement": "No functional gave this defect settled charges or levels, so there are none to compare.", "explaining_quantities": {"about": "These are for the first supercell, and the charges that came out stable, except those whose energy is only an estimate. Each functional relaxes from the last one's structure, and stops once it's predicted to gain under 8 meV more (16 in r²SCAN, after its first step), so distances may be a few hundredths of an Å off its own minimum, or still the last one's. One k-point can split bonds that should be equal, by as much as 6% for a soft centre in a narrow gap, and so a splitting of that size doesn't show a real distortion. A guest's move off its site may be false too. Orbitals are Kohn–Sham ones at the supercell's one k-point, which misses the band edges, and count from that functional's own valence-band top with no correction for the cell's charge, so they aren't transition levels. The nearest atoms needn't all be bonded.", "host_band_edges_on_r²SCAN+rVV10's_structure_with_the_mean_potentials_aligned": {"r²SCAN+rVV10": {"valence_band_top_eV": 0.0, "conduction_band_bottom_eV": 1.8}, "HSE06": {"valence_band_top_eV": -0.28, "conduction_band_bottom_eV": 2.09}}, "r²SCAN+rVV10": {"moments_and_shares": "within VASP's atomic spheres", "by_charge": {"+1": {"is_settled": false, "nearest_atoms_Å": {"Se": [2.43, 2.43, 2.43, 2.44]}, "largest_move_of_a_host_atom_Å": 0.16, "the_cell's_moment_μB": 0, "highest_filled_orbital": {"eV": -0.03, "percent_on_the_guest": 41}, "lowest_empty_orbital": {"eV": 2.0, "percent_on_the_guest": 2}}, "-1": {"is_settled": false, "nearest_atoms_Å": {"Se": [2.35, 2.41, 2.52, 2.54], "Ge": [2.51]}, "largest_move_of_a_host_atom_Å": 0.86, "the_cell's_moment_μB": 0, "highest_filled_orbital": {"eV": 1.0, "percent_on_the_guest": 10}, "lowest_empty_orbital": {"eV": 2.06, "percent_on_the_guest": 4}}}}, "HSE06": {"moments_and_shares": "Hirshfeld's and Voronoi's, in our DFT code", "by_charge": {"+1": {"is_settled": false, "nearest_atoms_Å": {"Se": [2.46, 2.46, 2.46, 2.46]}, "largest_move_of_a_host_atom_Å": 0.17, "the_cell's_moment_μB": 0, "highest_filled_orbital": {"eV": -0.15, "percent_on_the_guest": 5}, "lowest_empty_orbital": {"eV": 2.66, "percent_on_the_guest": 1}}}}, "DD-RSH-CAM": {"moments_and_shares": "Hirshfeld's and Voronoi's, in our DFT code", "by_charge": {"+2": {"is_settled": false, "nearest_atoms_Å": {"Se": [2.5, 2.5, 2.51, 2.52]}, "largest_move_of_a_host_atom_Å": 0.14, "the_cell's_moment_μB": 1, "moment_on_the_guest_μB": 0.87, "highest_filled_orbital": {"eV": -0.22, "percent_on_the_guest": 0}, "lowest_empty_orbital": {"eV": 2.59, "percent_on_the_guest": 63}}, "+1": {"is_settled": false, "nearest_atoms_Å": {"Se": [2.5, 2.51, 2.51, 2.51]}, "largest_move_of_a_host_atom_Å": 0.18, "the_cell's_moment_μB": 0, "highest_filled_orbital": {"eV": -0.19, "percent_on_the_guest": 1}, "lowest_empty_orbital": {"eV": 3.09, "percent_on_the_guest": 1}}, "-1": {"is_settled": false, "nearest_atoms_Å": {"Se": [2.39, 2.46, 2.53, 2.58], "Ge": [2.59]}, "largest_move_of_a_host_atom_Å": 0.89, "the_cell's_moment_μB": 0, "highest_filled_orbital": {"eV": 1.17, "percent_on_the_guest": 4}, "lowest_empty_orbital": {"eV": 3.13, "percent_on_the_guest": 2}}}}}, "structure": {"host": {"relaxed_in": "r²SCAN+rVV10", "relaxed_by": "our DFT code", "cell": {"a": 5.793, "c": 9.642}, "sites": [["Ge", "4a", 0, 0, 0], ["Se", "8d", 0.2477, 0.25, 0.125]], "starting_structure": "a calculated one from the Materials Project"}, "defect_in_r²SCAN+rVV10": {"supercell_vectors_Å": [[-11.586, 0.0, 0.0], [0.0, -11.586, 0.0], [-5.793, -5.793, 9.642]], "the_16_nearest_atoms_from_the_guest_by_charge_Å": {"+1, not settled": [["Se", 1.5, -1.39, -1.32], ["Se", -1.48, 1.41, -1.32], ["Se", 1.39, 1.48, 1.34], ["Se", -1.38, -1.48, 1.36], ["Ge", -0.02, -2.84, -2.49], ["Ge", -2.84, 0.04, 2.51], ["Ge", 0.04, 2.87, -2.48], ["Ge", 2.86, -0.02, 2.51], ["Ge", -2.85, -2.85, 0.0], ["Ge", 2.88, -2.85, 0.04], ["Ge", 2.86, 2.87, 0.01], ["Ge", -2.85, 2.88, 0.03], ["Se", -1.46, -1.4, -3.69], ["Se", 1.48, 1.45, -3.7], ["Se", -1.41, 1.48, 3.72], ["Se", 1.44, -1.46, 3.73]], "-1, not settled": [["Se", -1.74, -1.31, -0.88], ["Se", 1.6, 1.5, -0.99], ["Ge", 0.42, -0.34, -2.45], ["Se", -1.5, 1.59, 1.24], ["Se", 1.74, -1.15, 1.44], ["Ge", -3.11, 0.13, 0.26], ["Ge", 3.21, 0.24, 0.17], ["Se", -1.16, 1.46, -3.29], ["Se", -1.33, -1.24, 3.72], ["Se", 1.64, 1.58, 3.78], ["Se", 1.62, -4.14, -0.97], ["Se", -1.4, -4.13, 1.42], ["Ge", -2.88, -2.66, 2.58], ["Se", 4.48, -1.3, -1.1], ["Se", -4.41, 1.64, -1.03], ["Se", 2.0, -1.28, -4.19]]}}}, "notes": {"on all the methods": ["Charges from +3 to −1 were calculated, in a supercell of 48 atoms whose images lie 11.6 Å apart. There, at one mean-value k-point, away from Γ, VASP relaxed 18 defect structures with PBEsol, and then, with r²SCAN+rVV10, the best at each charge that the defect held. A relaxation stops, often at its first step in the second functional, once it is predicted to gain under 4 meV more in the first or 8 meV in the second (16 after its first step), and that gain is counted. One that runs out of steps may have up to 50 meV left. The size correction (after Kumagai and Oba) uses a static permittivity of 9.4 to 10.5 by axis.", "Only its likeliest places were calculated, so a lower one may have been missed.", "A guest that takes a host atom's site, and leaves that atom between the others, can count as this defect too, but the search often misses such forms. The values aren't compared with those of the two as separate defects, which may cost less.", "Only the nearest neighbours are listed, so longer bonds may be left out.", "Every value leaves out spin–orbit coupling, which in r²SCAN+rVV10 narrows the host's gap by 0.06 eV (4%).", "The host was relaxed with its symmetry kept. On a coarser k-mesh that both codes took, VASP's gap with the supercell's PAW files differs from our DFT code's in HSE06 by +0.000 eV (+0.0%), and in DD-RSH-CAM by −0.019 eV (−0.7%).", "DD-RSH-CAM's share of exact exchange comes from the electronic permittivity in r²SCAN, and wasn't made self-consistent. Fitted to the screening in the random-phase approximation on r²SCAN's bands, its inverse range is 1.19 Å⁻¹.", "The search can miss a lower structure. In the quickest 59 settled defects of a random sample, twelve further random starting structures at each charge that they held lowered the least energy at some Fermi level by over 0.1 eV in 8, in r²SCAN's first supercell, and by up to 1.3 eV (26% of that gap). This record's search had no such random structures.", "To scale any error here, 0.1 eV is 4.2% of this crystal's gap in HSE06. The tests and other runs of ours that the methods' notes cite mostly used earlier builds of the programs."], "on r²SCAN+rVV10": ["The band edges are HSE06's, by our DFT code, 2.4 eV apart, with the top placed by VASP. Aligned by the mean electrostatic potential, HSE06's valence-band top lies 0.28 eV below r²SCAN+rVV10's, and its conduction-band bottom 0.29 eV above r²SCAN+rVV10's, whose gap is 1.80 eV with the supercell's settings. Unless it is said below, a deep level stays put while those edges move, so its depth changes by that edge's shift.", "The defect's levels aren't settled, since at a charge of −1 a rearrangement reached the far half of the cell. Started from the same rearrangement, the perfect supercell gains nothing that matters in PBEsol, so the rearrangement is the defect's own, and reaches too far for this cell.", "The study goes on without counting those runs of the defect, so none of the numbers below is settled. As the Fermi level rises through the gap, the defect's charge goes from +1 to −1. (+1/−1) isn't settled: at a charge of 0, the search for a trapped electron found, as its lowest, one that has at most a quarter of its orbital on any one atom, and whose depth this method can't give. Such a carrier can still be a small polaron that one atom shares with its neighbours. By r²SCAN or r²SCAN+rVV10, with the self-interaction taken out, most that we examined had over two thirds of their orbital on seven atoms. Whatever that state's energy, the charges +1 and −1 cross 2.27 eV above the valence-band top and 0.10 eV below the conduction-band bottom, so the donor level is at least that deep. The charge of −1 may not be stable at all, since the state at a charge of 0 may lie lower.", "At a charge of +1, it has 4 Se at 2.43 Å. At a charge of −1, it has 4 Se at 2.35 to 2.54 Å and 1 Ge at 2.51 Å, and one Se atom has moved 0.9 Å away from it.", "Formation energy, not settled: 0.33 eV with the Fermi level in mid-gap (−0.85 eV at the valence-band top and 1.31 eV at the conduction-band bottom), under the conditions of growth that favour the defect most, with a chemical potential, counted from the element at 0 K, of −0.22 eV for Cu, in equilibrium with solid GeSe from Alexandria and solid Cu₅Ge₂Se₇ (structure by analogy). Where the energy is below zero, the defect would form until it had moved the Fermi level.", "At a charge of −1 at least one starting structure didn't settle, or moved atoms too far out for this cell, and is left out. Where Cu has a partly filled d or f shell, its levels are less sure, since r²SCAN misplaces such a shell.", "These further numbers aren't settled. Another state at a charge of −1 isn't counted, since a rearrangement reached the far half of the cell. If it is counted, then by r²SCAN+rVV10's own states, at +3, +2, +1, 0 and −1, (+1/−1) lies 0.59 eV below the conduction-band bottom, and (+1/0) lies 0.37 eV inside the conduction band. At a charge of 0 the search for a trapped electron found one that is bound by 0.46 eV, but only 23% of it lies on its leading atom. The distortion that traps the electron costs 0.58 eV, so that its light would peak at 1.33 eV.", "The chemical potentials rest on energies at 0 K in r²SCAN+rVV10, by our DFT code, of the elements, the host and any competing phases, each relaxed within its symmetry and searched for lower magnetic states in small cells. Those phases were picked from lists of known and predicted crystals by earlier calculations and learned potentials' estimates, so one may have been missed. Unmeasured cells that seem to be only the host with a little of the guest weren't counted.", "The potentials depend on a compound of which our lists have no measured structure. If it isn't really so stable, the defect would usually cost less."], "on HSE06": ["The defect's levels aren't settled, since at a charge of −1 a rearrangement reached the far half of the cell. Started from the same rearrangement, the perfect supercell gains nothing that matters in PBEsol, so the rearrangement is the defect's own, and reaches too far for this cell. The study goes on without counting those runs of the defect, so none of the numbers below is settled.", "Our DFT code then relaxed the perfect cell and seven of the defect's structures in HSE06, on the same lattice but without dispersion forces. The perfect cell's atoms moved by up to 0.02 Å, which gained 0.05 eV, and the defect's structures were given the same moves beforehand. The valence-band top and the gap of 2.44 eV are HSE06's by our DFT code for the crystal's own cell, whose atoms were relaxed likewise, but on a k-mesh and with its symmetry kept. That widened the gap by 0.07 eV.", "At each structure's end our DFT code searched for a lower electronic state, with the net spin free. The atoms were held in that search, so it can miss a state that is lower only once they have moved. At a charge of +3 it found a state 0.14 eV lower, with a net moment of 2.0 μB, which isn't counted, since a carrier is in a band or a wide orbital there, which gains too much by exchange with itself in so small a cell.", "At a charge of +2 the defect was also relaxed from the structure and spin that it has in DD-RSH-CAM, which gave the state that counts, whose gain on relaxing is from there.", "As the Fermi level rises through the gap, the defect's charge goes from +1 to 0. (+1/0) isn't settled: at a charge of 0, the search for a trapped electron found, as its lowest, one that has at most a quarter of its orbital on any one atom, and whose depth this method can't give. Such a carrier can still be a small polaron that one atom shares with its neighbours. By r²SCAN or r²SCAN+rVV10, with the self-interaction taken out, most that we examined had over two thirds of their orbital on seven atoms. Whatever that state's energy, the charges +1 and −1 cross 2.40 eV above the valence-band top and 0.04 eV below the conduction-band bottom, so the donor level is at least that deep. It isn't known whether the defect can turn negative.", "Counting from the valence-band top, the study from r²SCAN+rVV10's energies, in HSE06's gap of 2.38 eV on r²SCAN's structure, has (+1/−1) unsettled at 2.27 eV.", "At a charge of +1, it has 4 Se at 2.46 Å.", "The defect's own relaxation in HSE06 gained 0.03 eV at +3, 0.06 eV at +2, 0.02 eV at +1, 0.03 eV at 0 and 0.04 eV at −1.", "At a charge of −1 at least one starting structure didn't settle, or moved atoms too far out for this cell, and is left out. Where Cu has a partly filled d or f shell, its levels are less sure, since its starting structures and spins come from semilocal functionals, and a hybrid too can misplace such a shell.", "These further numbers aren't settled. Another state at a charge of −1 isn't counted, since a rearrangement reached the far half of the cell before the hybrid's own relaxation. If it is counted, then by HSE06's own states, at +3, +2, +1, 0 and −1, (+1/−1) lies 0.46 eV below the conduction-band bottom, and (+1/0) lies 0.51 eV inside the conduction band."], "on DD-RSH-CAM": ["The defect's levels aren't settled, since at a charge of −1 a rearrangement reached the far half of the cell. Started from the same rearrangement, the perfect supercell gains nothing that matters in PBEsol, so the rearrangement is the defect's own, and reaches too far for this cell. The study goes on without counting those runs of the defect, so none of the numbers below is settled.", "Our DFT code then relaxed the perfect cell and six of the defect's structures in DD-RSH-CAM, on the same lattice but without dispersion forces. The perfect cell's atoms moved by up to 0.02 Å, which gained 0.07 eV, and the defect's structures were given the same moves beforehand. The valence-band top and the gap of 2.85 eV are DD-RSH-CAM's by our DFT code for the crystal's own cell, whose atoms were relaxed likewise, but on a k-mesh and with its symmetry kept. That widened the gap by 0.09 eV. DD-RSH-CAM's share of exact exchange falls from 100% at short range to 14% at long range, which is the inverse of the crystal's electronic permittivity, and is half way between at 0.4 Å.", "At each structure's end our DFT code searched for a lower electronic state, with the net spin free. The atoms were held in that search, so it can miss a state that is lower only once they have moved. For the states that count it found none more than 0.03 eV lower.", "As the Fermi level rises through the gap, the defect's charge goes from +2 to +1, then −1. (+2/+1) lies 0.19 eV above the valence-band top and 2.66 eV below the conduction-band bottom. (+1/−1) isn't settled: at a charge of 0, the search for a trapped electron found, as its lowest, one that has at most a quarter of its orbital on any one atom, and whose depth this method can't give. Such a carrier can still be a small polaron that one atom shares with its neighbours. By r²SCAN or r²SCAN+rVV10, with the self-interaction taken out, most that we examined had over two thirds of their orbital on seven atoms. Whatever that state's energy, the charges +1 and −1 cross 2.69 eV above the valence-band top and 0.16 eV below the conduction-band bottom, so the donor level is at least that deep. The charge of −1 may not be stable at all, since the state at a charge of 0 may lie lower.", "Counting from the valence-band top, the study from r²SCAN+rVV10's energies, in HSE06's gap of 2.4 eV, has (+1/−1) unsettled at 2.27 eV.", "At a charge of +1, it has 4 Se at 2.51 Å. At a charge of +2, with one unpaired electron and 87% of the atoms' spin on one Cu, it has 4 Se at 2.51 Å. At a charge of −1, it has 4 Se at 2.39 to 2.58 Å and 1 Ge at 2.59 Å, and one Se atom has moved 0.9 Å away from it.", "In DD-RSH-CAM some of the charge is in a band at a charge of +3, so that state is left out.", "The defect's own relaxation in DD-RSH-CAM gained 0.41 eV at +2, 0.04 eV at +1, 0.09 eV at 0 and 0.08 eV at −1.", "At a charge of +2 the defect can capture an electron from the conduction-band bottom, which frees 2.66 eV. Its luminescence isn't settled, since its levels aren't, so these numbers are only for information. The atoms then move, by 4.4 amu^½ Å in mass-weighted distance, and give 0.20 eV to phonons, so the emission peaks at 2.46 eV. Of that relaxation, 0.08 eV is the correction for the cell's size, mostly for the ions' polarisation beyond it. The motion and its forces are only those within the cell. By the forces that set off that motion, the phonons' mean energy is 25 meV, and so the Huang–Rhys factor is 8.3. That makes the band 0.17 eV wide at half its height in the cold, and 0.25 eV at 300 K. The two states' parabolas cross 7.4 eV up, which is the classical barrier to capture without light. Any error in DD-RSH-CAM's gap passes into these energies.", "At a charge of −1 at least one starting structure didn't settle, or moved atoms too far out for this cell, and is left out. Where Cu has a partly filled d or f shell, its levels are less sure, since its starting structures and spins come from semilocal functionals, and a hybrid too can misplace such a shell. That near the valence-band top, and at so high a charge, (+2/+1) may not lie in the gap at all, given the error of the correction for the cell's size.", "These further numbers aren't settled. Another state at a charge of −1 isn't counted, since a rearrangement reached the far half of the cell before the hybrid's own relaxation. If it is counted, then by DD-RSH-CAM's own states, at +3, +2, +1, 0 and −1, (+1/−1) lies 0.62 eV below the conduction-band bottom, and (+1/0) lies 0.41 eV inside the conduction band."]}, "run_times": ["HSE06 single point, with a search for lower states, in our DFT code (48 atoms): 447 s on 8 vCPUs (Intel Xeon).", "HSE06 relaxation, with a search for lower states, in our DFT code, 8 runs (48 to 49 atoms): 309 to 2,264 s each on 8 vCPUs (AMD EPYC, Intel Xeon).", "HSE06 band edges of the host in our DFT code, 2 runs (6 atoms): 10 to 18 s each on 16 vCPUs (AMD EPYC, Intel Xeon).", "HSE06 relaxation of the host's own cell in our DFT code (6 atoms): 11 s on 8 vCPUs (AMD EPYC).", "DD-RSH-CAM single point, with a search for lower states, in our DFT code, 2 runs (48 to 49 atoms): 199 to 631 s each on 8 vCPUs (AMD EPYC, Intel Xeon).", "DD-RSH-CAM relaxation, with a search for lower states, in our DFT code, 8 runs (48 to 49 atoms): 487 to 12,063 s each on 8 vCPUs (AMD EPYC, Intel Xeon).", "DD-RSH-CAM band edges of the host in our DFT code, 2 runs (6 atoms): 14 to 26 s each on 16 vCPUs (AMD EPYC, Intel Xeon).", "DD-RSH-CAM relaxation of the host's own cell in our DFT code (6 atoms): 17 s on 8 vCPUs (AMD EPYC)."]}